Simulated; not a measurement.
{"formula": "Ba4Pd3", "space_group": "I-43d", "property": "optical response and colour of a metal", "method": {"name": "r²SCAN", "program": "dft", "known_error": "In our tests on 21 metals, its reflectance near 633 nm missed the measured one by 4 percentage points in the median, but by 19 to 28 in copper, TiN and AuAl₂, and in an earlier test by 38 in VN."}, "notes": ["The spectrum is that of independent particles, without local fields or spin–orbit coupling. The free electrons' damping isn't calculated, but taken as 0.1 eV. The transitions between bands are smeared by 0.1 eV, and their lifetimes, which would smooth peaks and dips, are left out.", "A reflectance is a flat surface's at normal incidence, and the colour is that of its mirror reflection in daylight. They and ε are means over polarisations. The film is free-standing and has that mean ε, and the sunlight is AM1.5G. The sphere is far smaller than the wavelength, and a value for a range is a mean over photon energy. The dip is the lowest clear local minimum from 390 to 750 nm, and its place is only rough.", "The lowest plasmon is taken as the first energy at which ε₁ rises through zero with an ε₂ under 2, or under 5 if that zero is sharp. The strongest peak of energy loss can lie far higher."], "structure": {"cell": {"a": 9.816}, "sites": [["Ba", "16c", 0.0613, 0.0613, 0.0613], ["Pd", "12a", 0.375, 0, 0.25]], "relaxed_in": "r²SCAN", "starting_structure": "a calculated one from the Open Quantum Materials Database"}, "values": {"unscreened_plasma_energy_of_free_electrons_eV": 1.98, "lowest_plasmon_eV": 7.22, "interband_onset_eV": null, "reflectance_percent": {"450 nm": 46, "550 nm": 35, "633 nm": 43, "650 nm": 44}, "permittivity_at_633_nm": {"ε1": 1.4, "ε2": 12}, "dip_in_reflectance": {"wavelength_nm": 530, "reflectance_percent": 34}, "interband_ε2": {"0.5 eV": 35, "0.75 eV": 16, "1 eV": 19, "1.25 eV": 15, "1.5 eV": 12, "2 eV": 12, "3 eV": 11, "5 eV": 3.0}, "colour_CIELAB": {"L*": 68, "a*": 10, "b*": -8, "C*": 13}, "sunlight_absorbed_by_an_opaque_piece_percent": 54, "daylight_through_a_10_nm_film_percent": 41, "absorption_of_a_small_sphere_in_water_um2_per_um3": {"400 to 700 nm": 18, "700 to 1350 nm": 8.2}, "mean_interband_ε2_from_800_to_2500_nm": 17}, "ground_state": {"method": "r²SCAN", "program": "dft", "energy_above_hull_meV_per_atom": 19, "magnetic_order": "none"}, "notes_on_the_results": {"notes": ["The mean ε₁ first rises through zero at 0.82 eV, but with an ε₂ of 15 that is too damped to count as a plasmon. The lowest zero that is sharp, or has little loss, is the plasmon at 7.22 eV.", "Up to 8 eV, the mean ε₂ of the transitions between bands has a local peak of 14 at 2.7 eV. It is already over 1 at 0.3 eV, the lowest energy that is looked at, so no onset is given. A clear window, in which it stays under 1 just above the plasmon, is looked for only where the plasmon lies under 5 eV.", "Between 0.5 and 5 eV, a small sphere of it in water absorbs with its most prominent peak at 4.96 eV, where its cross-section for each volume is 146 μm² per μm³ and ε is −2.2 + 3.1i. The sphere's plasmon needs ε₁ near −3.5 and a small ε₂."]}, "run_times": {"this_property": ["r²SCAN single point with independent-particle optics (14 atoms, 5×5×5 k-mesh, 291 bands, k·p interpolation between the k-points): 2.5 min on 4 vCPUs (AMD EPYC)."]}}